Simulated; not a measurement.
{"formula": "Ni21B6Sb2", "space_group": "Fm-3m", "property": "plasma frequency and Fermi velocity", "method": {"name": "r²SCAN", "program": "The DFT code and BoltzTraP2 26.3.1", "known_error": "In our tests on 28 metals, its plasma frequencies missed the measured ones by 13% in the median and were mostly too high, most of all in the magnets Fe and FeSn, at 1.7 and 2.6 times the measured."}, "notes": ["BoltzTraP2 interpolated the bands from 1240 irreducible k-points. The sums over the Fermi surface are at 300 K, without spin–orbit coupling. The plasma frequency is Drude's, unscreened. All electrons are taken to have one mean free path λ, which isn't calculated. Correlations that make electrons heavier are left out.", "These are the figures of the magnetic order that is given, and can change much with that order.", "The remaining notes are on the crystal's structure and ground state.", "r²SCAN can give a metal moments that are too large, or that the real one lacks, and can choose the wrong order."], "values": {"plasma_frequency_eV": 2.33, "rms_fermi_velocity_1e5_m_per_s": 1.81, "resistivity_times_mean_free_path_1e-16_ohm_m2": 18.6, "spin_polarisation_of_current_percent": -13}, "structure": {"cell": {"a": 10.492}, "sites": [["Ni", "4a", 0, 0, 0], ["Ni", "32f", 0.3843, 0.3843, 0.3843], ["Ni", "48h", 0, 0.168, 0.168], ["B", "24e", 0.272, 0, 0], ["Sb", "8c", 0.25, 0.25, 0.25]], "relaxed_in": "r²SCAN", "starting_structure": "a measured one from the Crystallography Open Database"}, "ground_state": {"method": "r²SCAN", "program": "dft", "energy_above_hull_meV_per_atom": 0, "magnetic_order": "ferromagnetic"}, "notes_on_the_results": {"notes": ["The mean plasma frequency is 1.54 eV for the majority spin and 1.75 eV for the minority spin, which add in squares. In these sums the two spins have 0.24 and 0.39 states per eV and atom, with root-mean-square velocities of 1.94 and 1.72 × 10⁵ m/s. With one relaxation time, the current's spin polarisation is 13%, in favour of the minority spin."]}, "run_times": {"this_property": ["r²SCAN single point with band energies, 23 runs (29 atoms, 8×8×8 k-mesh, spin-polarised): from 33 s (bands at 20 k-points) to 2.4 min (bands at 206 k-points) on 16 vCPUs (AMD EPYC), summing to 33 min.", "BoltzTraP2, band interpolation and Boltzmann transport, 6 runs (29 atoms): from 7 s (30 bands, 35 irreducible k-points) to 56 s (32 bands, 1,240 irreducible k-points) on 4 vCPUs (AMD EPYC), summing to 1.9 min.", "Together these used 9.0 vCPU-hours."]}}